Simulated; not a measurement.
{"formula": "LaScS3", "space_group": "Pnma", "property": "Bader charges", "method": {"name": "r²SCAN, with Bader's analysis of the density", "program": "our DFT code", "known_error": "In our tests on over 100 crystals, our DFT code's and VASP's mean charges of an element differed by 0.01 e in the median, and by about 0.3 e at most, in perchlorates, where our DFT code's match a calculation with all the electrons."}, "notes": ["A Bader charge is not an oxidation state: in a salt it's usually smaller, and in an alloy it also counts how the atoms share the space.", "Our own script averages the atoms' charges, and gives any maximum of the density on a bond between two like atoms of a non-metal or metalloid to those atoms.", "The remaining notes are on the crystal's structure and ground state.", "The gap in r²SCAN is typically 20 to 30% too narrow, by our tests."], "values": {"mean_charges_e": {"La": 1.97, "Sc": 1.88, "S": -1.28}, "mean_basin_volumes_Å3": {"La": 20.9, "Sc": 9.9, "S": 27.9}}, "structure": {"cell": {"a": 7.205, "b": 9.639, "c": 6.588}, "sites": [["La", "4c", 0.0929, 0.25, 0.4677], ["Sc", "4a", 0, 0, 0], ["S", "4c", 0.468, 0.25, 0.6172], ["S", "8d", 0.1897, 0.558, 0.6825]], "relaxed_in": "r²SCAN", "starting_structure": "a calculated one from the Materials Project"}, "ground_state": {"method": "r²SCAN", "program": "our DFT code", "energy_above_hull_meV_per_atom": 0, "magnetic_order": "none"}, "run_times": {"this_property": ["Our DFT code, r²SCAN single point with Bader charges (20 atoms, 90 k-points): 35 s on 4 vCPUs (AMD EPYC)."]}}